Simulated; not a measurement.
{"formula": "Gd5O4(TeO3)2I3", "space_group": "C2/m", "property": "Mössbauer parameters", "of": {"nucleus": "155Gd"}, "method": {"name": "r²SCAN", "program": "dft", "known_error": "In our tests its isomer shifts missed 17 measured ones by 0.02 mm/s on average, of a range of 0.7."}, "notes": ["The parameters are for atoms at rest. Velocities are for the γ ray of 86.5 keV. The coupling is eQVzz, for the ground level's tabulated quadrupole moment Q of +1270 mb (Stone, IAEA, INDC(NDS)-0833, 2021). A site's number counts its element's sites in the structure's order.", "The isomer shift is against a source in SmPd₃, from the density at the nucleus by a straight line that is fitted to the measured shifts of 17 sites. Thirteen of those sites are in closely related silicides, and none is in an oxide. In our tests on three metals, Vzz was 0.4 to 1.6 times the measured one.", "Spin–orbit coupling is left out, which can move the gradients at and beside Gd, Te and I. In our tests it moved some heavy elements' by next to nothing, and Bi's in Bi₂Se₃ by over half.", "The gradients are those of the magnetic state, whose order, uneven filling of the orbitals or slight distortion can give a site a gradient or an asymmetry that the structure's symmetry forbids.", "The remaining notes are on the crystal's structure and ground state.", "The gap in r²SCAN is typically 20 to 30% too narrow, by our tests.", "With spin–orbit coupling a gap in r²SCAN is usually too narrow, so it needn't be nearer the real one than the gap without.", "r²SCAN can choose the wrong magnetic order, or give one to a crystal that really has none."], "caution": "The crystal's structure or ground state is in some doubt; see the notes after the results.", "values": {"sites": {"Gd1": {"isomer_shift_mm_per_s": 0.58, "quadrupole_coupling_mm_per_s": -7.43, "Vzz_1e21_V_per_m2": -16.9, "asymmetry": 0.8, "Vzz_axis": "at 36° to its shortest bond (to O)"}, "Gd2": {"isomer_shift_mm_per_s": 0.55, "quadrupole_coupling_mm_per_s": 5.11, "Vzz_1e21_V_per_m2": 11.6, "asymmetry": 0.49, "Vzz_axis": "at 61° to its shortest bond (to O)"}, "Gd3": {"isomer_shift_mm_per_s": 0.52, "quadrupole_coupling_mm_per_s": -9.72, "Vzz_1e21_V_per_m2": -22.1, "asymmetry": 0.67, "Vzz_axis": "at 15° to its shortest bond (to O)"}}, "mean_isomer_shift_mm_per_s": 0.55}, "structure": {"cell": {"a": 12.627, "b": 5.599, "c": 10.915, "beta": 93.04}, "sites": [["Gd", "2a", 0, 0, 0], ["Gd", "4i", 0.2938, 0, 0.0921], ["Gd", "4i", 0.3905, 0, 0.7938], ["Te", "4i", 0.0781, 0, 0.7021], ["I", "2d", 0, 0.5, 0.5], ["I", "4i", 0.1897, 0, 0.3624], ["O", "4i", 0.2154, 0, 0.7693], ["O", "8j", 0.0404, 0.2442, 0.8137], ["O", "8j", 0.1471, 0.2506, 0.0515]], "relaxed_in": "r²SCAN", "starting_structure": "a guess, made by putting other elements into another crystal's structure, and relaxing or resizing it with learned potentials"}, "ground_state": {"method": "r²SCAN", "program": "dft", "energy_above_hull_meV_per_atom": 0, "magnetic_order": "antiferromagnetic", "kind_of_order_is_decided_in_this_method": false}, "notes_on_the_results": {"notes": ["No hyperfine field is given, since in our tests at Eu and Gd its contact part was 3 to 8 times the whole measured field.", "The remaining notes are on the crystal's structure and ground state.", "The magnetic order is undecided, since the lowest states are too close to rank with confidence.", "The ground state's band edges weren't searched for again with spin–orbit coupling, so its gap with that may be too wide."]}, "run_times": {"this_property": ["r²SCAN single point with electric field gradients (40 atoms, 60 k-points, spin-polarised): 4.7 min on 16 vCPUs (Intel Xeon)."]}}